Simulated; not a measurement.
{"formula": "KFeH4P4O14", "space_group": "P-1", "property": "altermagnetism and spin splitting", "method": {"name": "r²SCAN+U+rVV10 (U = 2.5 eV on Fe)", "program": "dft", "known_error": "Its classing of a given order agreed with a second analysis for all 137 antiferromagnets in our tests, so it is as sure as the calculated order and structure."}, "notes": ["The remaining notes are on the crystal's structure and ground state.", "In our tests on oxides, the gap in r²SCAN with a U missed measured ones by 0.5 eV on average, and was about as often too wide as too narrow.", "r²SCAN+U+rVV10 can choose the wrong magnetic order, or give one to a crystal that really has none."], "structure": {"cell": {"a": 4.953, "b": 7.377, "c": 7.704, "alpha": 82.73, "beta": 83.56, "gamma": 75.21}, "sites": [["K", "1a", 0, 0, 0], ["Fe", "1c", 0, 0.5, 0], ["H", "2i", 0.115, 0.7897, 0.4205], ["H", "2i", 0.3096, -0.0082, 0.6147], ["P", "2i", 0.3192, 0.2332, 0.32], ["P", "2i", 0.4184, 0.611, 0.2371], ["O", "2i", 0.1762, 0.2657, 0.1518], ["O", "2i", 0.1711, 0.1566, 0.482], ["O", "2i", 0.2596, 0.6361, 0.0751], ["O", "2i", 0.2716, 0.4096, 0.7992], ["O", "2i", 0.3016, 0.7797, 0.3474], ["O", "2i", 0.3578, 0.433, 0.3613], ["O", "2i", 0.3799, 0.8939, 0.7147]], "relaxed_in": "r²SCAN+U+rVV10 (U = 2.5 eV on Fe)", "starting_structure": "a calculated one from the Open Quantum Materials Database"}, "values": {"is_altermagnet": false, "largest_spin_moment_within_a_sphere_μB": 4.09}, "ground_state": {"method": "r²SCAN+U+rVV10", "program": "dft", "energy_above_hull_meV_per_atom": 0, "magnetic_order": "antiferromagnetic"}, "notes_on_the_results": {"notes": ["In the calculated order, spins are opposed in all of the Fe–Fe pairs at 4.95 Å. The real crystal's pattern can be another.", "It isn't an altermagnet, since a translation takes one spin's atoms to the other's, which makes the two spins' bands the same at every k-point. None of the orders that were searched is one."]}}